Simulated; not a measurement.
{"formula": "BaBi2US6", "space_group": "R-3", "property": "band gap", "method": {"name": "HSE06, without phonons or spin–orbit coupling", "program": "dft", "known_error": "We have no test on such magnets, and in our tests on four magnetic dioxides of actinides HSE06 missed the measured gap by 0.3 eV on average."}, "notes": ["The least direct gap is taken within one spin.", "Spin–orbit coupling, which is left out, splits a partly filled f shell, and may change this gap markedly.", "Coordinates of k are in the reciprocal axes of the conventional cell.", "The remaining notes are on the crystal's structure and ground state.", "A partly filled 5f shell has several states in r²SCAN, and a calculation can end in one that is up to 0.1 eV per atom above the lowest, with another gap and another ranking of the magnetic orders.", "The ground state's moments on uranium are the spins alone, without the orbital moments that spin–orbit coupling brings. The real moments on uranium, and their order, may be quite different, or they may vanish.", "r²SCAN puts the filled 5f levels of uranium too high and the empty ones too low, so the real gap may be much wider than r²SCAN's.", "r²SCAN+rVV10 can choose the wrong magnetic order, or give one to a crystal that really has none."], "caution": "The crystal's structure or ground state is in some doubt; see the notes after the results.", "values": {"band_gap_eV": 2.37, "gap_type": "indirect", "valence_top_at": "Γ", "conduction_bottom_at": "zone-boundary point k = (0.5, 0, 0.5)", "least_direct_gap_eV": 2.51, "least_direct_gap_at": "Γ", "band_gap_with_spin_orbit_eV": null}, "structure": {"cell": {"a": 7.489, "c": 19.412}, "sites": [["Ba", "3a", 0, 0, 0], ["Bi", "6c", 0, 0, 0.3184], ["U", "3b", 0, 0, 0.5], ["S", "18f", 0.0007, 0.278, 0.4101]], "relaxed_in": "r²SCAN+rVV10", "starting_structure": "a calculated one from the Alexandria database"}, "ground_state": {"method": "r²SCAN+rVV10", "program": "dft", "energy_above_hull_meV_per_atom": 132, "band_gap_eV": 0.76, "band_gap_with_spin_orbit_eV": 0.61, "magnetic_order": "ferromagnetic", "kind_of_order_is_decided_in_this_method": false}, "notes_on_the_results": {"notes": ["Both edges belong to the majority spin.", "HSE06 with spin–orbit coupling isn't set up here for magnets. The change that the coupling makes in r²SCAN+rVV10 would leave a gap of 2.22 eV, but what it does to this partly filled shell there needn't hold in HSE06.", "The remaining notes are on the crystal's structure and ground state.", "A distortion to a lower symmetry strains the crystal by up to 0.9% and shifts atoms by up to 0.04 Å, which is averaged out in the structure that is given."]}, "run_times": {"this_property": ["HSE06 single point with band energies, with its SCF unconverged, 2 runs (10 atoms, 3×3×3 k-mesh, bands at 11 k-points, spin-polarised): 45 s to 1.8 min each on 16 vCPUs.", "PBEsol+U single point, 2 runs (10 atoms, 12 k-points, spin-polarised): 5 to 46 s each on 4 vCPUs (AMD EPYC).", "PBEsol+U search for the lowest filling of the orbitals (10 atoms, 12 k-points, spin-polarised, light settings): 48 s on 4 vCPUs (AMD EPYC).", "HSE06 single point with band energies (10 atoms, 3×3×3 k-mesh, bands at 11 k-points, spin-polarised): 6.9 min on 16 vCPUs (Intel Xeon).", "Together these used 2.6 vCPU-hours."]}}